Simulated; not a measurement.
{"formula": "SrCaMgZn", "space_group": "P4mm", "property": "optical response and colour of a metal", "method": {"name": "r²SCAN", "program": "dft", "known_error": "In our tests on 21 metals, its reflectance near 633 nm missed the measured one by 4 percentage points in the median, but by 19 to 28 in copper, TiN and AuAl₂, and in an earlier test by 38 in VN."}, "notes": ["The spectrum is that of independent particles, without local fields or spin–orbit coupling. The free electrons' damping isn't calculated, but taken as 0.1 eV. The transitions between bands are smeared by 0.1 eV, and their lifetimes, which would smooth peaks and dips, are left out.", "A reflectance is a flat surface's at normal incidence, and the colour is that of its mirror reflection in daylight. They and ε are means over polarisations. The film is free-standing and has that mean ε, and the sunlight is AM1.5G. The sphere is far smaller than the wavelength, and a value for a range is a mean over photon energy. The dip is the lowest clear local minimum from 390 to 750 nm, and its place is only rough.", "The lowest plasmon is taken as the first energy at which ε₁ rises through zero with an ε₂ under 2, or under 5 if that zero is sharp. The strongest peak of energy loss can lie far higher. Over 8 eV ε₁ often grazes zero, so the plasmon can be many eV wide, and another zero could have counted. Its energy hasn't been tested against measurement."], "values": {"unscreened_plasma_energy_of_free_electrons_eV": 4.52, "least_unscreened_plasma_energy_over_polarisations_eV": 4.21, "polarisation_of_plasmon_and_onset": "none, as they are those of the mean ε", "lowest_plasmon_eV": 9.11, "interband_onset_eV": null, "reflectance_percent": {"450 nm": 61, "550 nm": 61, "633 nm": 57, "650 nm": 59}, "permittivity_at_633_nm": {"ε1": -5.6, "ε2": 9.8}, "dip_in_reflectance": {"wavelength_nm": 610, "reflectance_percent": 56}, "interband_ε2": {"0.5 eV": 90, "0.75 eV": 28, "1 eV": 12, "1.25 eV": 9.5, "1.5 eV": 11, "2 eV": 9.9, "3 eV": 5.2, "5 eV": 2.4}, "plasmonic_quality_−ε1/ε2_at_633_nm": 0.57, "colour_CIELAB": {"L*": 82, "a*": -3, "b*": 0, "C*": 3}, "sunlight_absorbed_by_an_opaque_piece_percent": 32, "daylight_through_a_10_nm_film_percent": 39, "width_of_hyperbolic_range_eV": 0.0, "absorption_of_a_small_sphere_in_water_um2_per_um3": {"400 to 700 nm": 36, "700 to 1350 nm": 7.4}, "mean_interband_ε2_from_800_to_2500_nm": 23}, "structure": {"cell": {"a": 3.852, "c": 8.141}, "sites": [["Sr", "1a", 0, 0, 0], ["Ca", "1a", 0, 0, 0.4464], ["Mg", "1b", 0.5, 0.5, 0.7025], ["Zn", "1b", 0.5, 0.5, 0.247]], "relaxed_in": "r²SCAN", "starting_structure": "a calculated one from the Alexandria database"}, "ground_state": {"method": "r²SCAN", "program": "dft", "energy_above_hull_meV_per_atom": 44, "magnetic_order": "none"}, "notes_on_the_results": {"notes": ["The free electrons' plasma energy is 4.52 eV (4.7 across c and 4.2 along c). With the transitions between bands, the lowest plasmon lies at 9.11 eV, where the mean ε₁ rises through zero and ε₂, with the free electrons' part, is 0.46.", "Up to 8 eV, the mean ε₂ of the transitions between bands has a local peak of 4.2 at 4.2 eV. It is already over 1 at 0.3 eV, the lowest energy that is looked at, so no onset is given. A clear window, in which it stays under 1 just above the plasmon, is looked for only where the plasmon lies under 5 eV.", "At 633 nm, depending on the polarisation, it reflects 58% across c and 55% along c, a contrast of 3 points.", "Between 0.5 and 5 eV, a small sphere of it in water absorbs with its most prominent peak at 4.82 eV, where its cross-section for each volume is 151 μm² per μm³ and ε is −2.4 + 2.4i for the polarisation that absorbs most. The sphere's plasmon needs ε₁ near −3.5 and a small ε₂."]}, "run_times": {"this_property": ["r²SCAN single point with independent-particle optics (4 atoms, 486 k-points, 67 bands, k·p interpolation between the k-points): 44 s on 4 vCPUs (AMD EPYC)."]}}